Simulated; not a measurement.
{"subject": "A step of wet etching: the Al–O bond of Al(OH)F(H₂O)–OAl(OH)₂(H₂O), attacked in water by OH⁻, with 3 further water molecules", "context": "The cluster is a free molecule that stands for one site of Al₂O₃, with no lattice to hold it. A metal starts with at most four neighbours here, fewer than it has in many solids, and so may react far more easily than its film. Its levels include its uptake of water, which is taken to be fast, so they aren't like for like with a nonmetal's. It can take up only the case's own few waters, which it shares with any second metal, so it may still have too few. The etchant is met in TMAH, KOH and ammonia baths. Clusters and etchants are crossed systematically, so this needn't be a workable etch, and one step's rate isn't a film's etch rate.", "cluster_smiles": "[OH][Al]([OH])(<-[OH2])[O:2][Al:1]([OH])(<-[OH2])[F]", "etchant_smiles": "[OH-:3]", "numbered_atoms": "1 is the centre, 2 leaves it, and 3 or an atom like it attacks. Protons on N, O, S and halogens are free to move, so the names are of the starting forms.", "total_charge": -1, "method": {"search": "A learned potential (OrbMol-v2), with a correction for the solvent that we fitted to DFT, searched at random for the complexes, intermediates and saddles, with protons passing directly or by way of the other molecules. It kept only paths on which the named etchant breaks the named bond, though a water may bind the centre too, and which leave the cluster's other bonds whole. So an attack by another of the molecules, on another bond or on a capping group may be faster. It also left out structures with a further bridge to a metal, which can be much lower. Most of that search ran on a quicker network that we taught to copy the potential, which then refined the lowest. A second search tried more of the waters on each metal, and other ways of sharing them and their protons, at the minima and saddles of the likelier paths, and a third did so again at those that then seemed to decide the barrier. DFT converged those that seemed clearly lower, and ωB97M-V chose among them. B3LYP-D4 binds each of a metal's ligands about 10 kJ/mol more weakly than ωB97M-V. That, and its liking for H₃O⁺, were then allowed for in choosing those forms, the paths and the side wells. All structures are closed shells, so no path by way of radicals, or of the solid's own electrons and holes, was searched.", "structures_and_vibrations": "B3LYP-D4 in PySCF, in a C-PCM continuum of water with SMD's radii (but at least 2 Å for metals), then converged the lowest candidates, followed each saddle downhill to both its ends by relaxations in short steps, and gave the vibrations, by differences of its forces. Its basis is def2-SVP on H to F, and def2-TZVP on heavier atoms without the main groups' f functions, with diffuse functions on N, chalcogens and halogens. Every structure, vibration and energy here is from DFT or beyond. ", "energies": "Final energies are single points by PySCF, in the def2-TZVPD basis with density fitting, in SMD's continuum of water at 25 °C, with SMD18's radii for Br and I and at least 2 Å for each metal. Elements past Kr have def2's scalar-relativistic core potentials, and there is no other relativity, no spin–orbit coupling and no counterpoise correction. The second continuum is C-PCM, with 1.2 times the van der Waals radii (1.32 Å for H, and at least 2.4 Å for metals) and no surface tensions. The values in a vacuum are on the same structures. There most ions with two or more negative charges don't bind their last electrons, which only the basis holds in. CCSD(T) is a composite estimate of its basis limit in a vacuum, with ωB97M-V's solvation energy added: Hartree–Fock in quadruple zeta, MP2's correlation extrapolated from triple and quadruple zeta (both by PySCF), and Psi4's DLPNO-CCSD(T) less its local MP2 in triple zeta, with its normal cut-offs, but for a tight one on pairs and looser ones on triples. The bases are jun-cc-pV(n+d)Z for H, B to F and Al to Cl, cc-pwCVnZ for the d block, and aug-cc-pwCVnZ less its highest diffuse shell for the heavier p block, with core potentials from Cu on. The d block's outer cores and the heavier p block's d shells are correlated, and other cores are frozen. On 14 small reactions of ours, the local approximation was 0.014 eV (0.6% of their mean size) from canonical CCSD(T) on average, and at most 0.04 eV (3%), and bound every complex a little too weakly.", "charges_and_bond_orders": "Charges, Wiberg's bond orders (both in intrinsic atomic orbitals) and frontier levels are ωB97M-V's in SMD. Atoms are numbered by their lines in that point's own structure, and angles are in degrees.", "free_energies": "A free energy adds to each method's energy the zero-point and thermal terms of a rigid rotor and harmonic oscillator, with Grimme's free-rotor entropy for soft modes, at 1 mol/L. Each state is the lowest arrangement that was found for it, with no symmetry number or entropy of conformers, so values are for one bond. Changes of conformer and of hydrogen bonds, the moves of protons away from an intermediate's centre or within the reactants' and products' complexes, and a metal's uptake of water are all taken to be fast.", "barriers_and_rates": "The barrier is the largest rise in free energy along the path, from the separate reactants, their complex, or any intermediate that is reached before that rise's top. B3LYP-D4, with estimated thermal terms, judges which minima off the path are so reached. But where such a minimum seemed deep enough to raise the barrier, and its way in lay within about 30 kJ/mol of that top, ωB97M-V at 25 °C settles it for all methods. Every method's barrier is along the path that is lowest by ωB97M-V, which needn't be its own lowest. Rates are Eyring's, with no tunnelling or recrossing. The continuum is that of pure water at 25 °C at every temperature, which is a rough stand-in for a hot or concentrated bath, and its own entropy is counted in the energy. Bringing molecules together costs a gas's entropy here, so a barrier from the separate reactants probably grows too fast with temperature, by roughly 15 kJ/mol in 100 K, and these rates give no reliable activation energy."}, "known_errors": "These calculations missed their check against measurements, in every method. On 31 measured rates of molecules in water, ωB97M-V's barriers are 13 kJ/mol (17%) off on average, which is over a hundredfold in rate. It orders 49 of 53 clearly different pairs of molecules' rates rightly, but its differences are about as far off as the measured ones are large. Against 19 etch rates of Si, Ge and their compounds, each taken as one site's barrier, it's 27 kJ/mol (30%) off, and orders only 16 of 21 clear pairs rightly, so it doesn't predict selectivities. Its 22 activation energies are 30 kJ/mol (51%) too low on average. No molecule tested an oxidation, fluoride's attack on Si, or any bond of Si or Ge but Si–O, and nothing tested HfO₂, ZrO₂, a low-k film or any III–V compound but AlN. For metals, ωB97M-V's barriers are 15 kJ/mol (29%) too low on average for eight exchanges on dissolved Al and Ga. Against nine etch rates of metals' oxides they are 44 (54%) too low, and order only 8 of 14 clear pairs rightly. Water's own path also runs in such a bath, so a barrier above water's doesn't mean that this etchant slows the step. In our own tests, three new searches in place of the one, with an earlier and less thorough way of following them up, moved 102 barriers by 4 kJ/mol (6%) on average, 13 of them by over 10, and by at most 26. Converging and vibrating the structures again in a triple-zeta basis on every atom moved 21 smaller cases' barriers by 1.2 kJ/mol (1.4%) on average, and by at most 4. The forces leave out the grid's response. Adding it, on a finer grid, moved 34 structures' free energies by 0.3 kJ/mol on average (0.4% of a typical barrier), and by at most 3.", "separate_reactants": {"about": "The zero of every level is the cluster alone at 1 mol/L, and the etchant together with its waters at 1 mol/L, each in the continuum. The cluster's form has OH(Al) and OH(Al)(Al) in place of the named form's O(Al)(Al) and OH₂(Al), since none was found that is clearly lower by ωB97M-V. Its metal has taken up no more water there, so the other levels include any that it then binds.", "cluster": {"centre": "Al6", "centre's_charge": 1.63, "centre's_neighbours": [{"atoms": "Al6–O5", "group": "OH(Al), which leaves", "length_ang": 1.831, "bond_order": 0.42, "charge": -0.9, "hydrogen_bonds_accepted": 0}, {"atoms": "Al6–O7", "group": "OH", "length_ang": 1.731, "bond_order": 0.67, "charge": -0.99, "hydrogen_bonds_accepted": 0, "angle_from_the_leaving_atom": 112}, {"atoms": "Al6–O8", "group": "OH", "length_ang": 1.767, "bond_order": 0.54, "charge": -0.9, "hydrogen_bonds_accepted": 1, "angle_from_the_leaving_atom": 100}, {"atoms": "Al6–F9", "group": "F", "length_ang": 1.7, "bond_order": 0.56, "charge": -0.66, "hydrogen_bonds_accepted": 0, "angle_from_the_leaving_atom": 107}], "highest_filled_eV": -11.064, "lowest_empty_eV": 0.418}, "etchant_with_its_waters": {"molecules": "OH⁻ + 3 H₂O", "highest_filled_eV": -9.85}}, "mechanism": "hydrolysis, in which the metal's uptake of water isn't counted as a step of its own", "lowest_path_found": [{"point": "the reactants' complex", "molecules": "Al₂H₆O₆F⁻ + 4 H₂O", "free_energy_at_25_C_kJ_per_mol": {"ωB97M-V": -67.8, "PBE0-D3(BJ)": -66.0, "r²SCAN-D4": -69.9, "LC-ωPBE-D3(BJ)": -59.3, "ωB97M-V in C-PCM": -88.8}, "energy_without_thermal_terms_by_ωB97M-V_kJ_per_mol": -157.6, "centre": "Al6", "centre's_charge": 1.59, "centre's_neighbours": [{"atoms": "Al6–O5", "group": "OH(Al), which leaves", "length_ang": 1.8, "bond_order": 0.46, "charge": -0.92, "hydrogen_bonds_accepted": 0}, {"atoms": "Al6–O7", "group": "OH", "length_ang": 1.754, "bond_order": 0.58, "charge": -0.94, "hydrogen_bonds_accepted": 2, "angle_from_the_leaving_atom": 104}, {"atoms": "Al6–O8", "group": "OH", "length_ang": 1.752, "bond_order": 0.61, "charge": -0.95, "hydrogen_bonds_accepted": 1, "angle_from_the_leaving_atom": 110}, {"atoms": "Al6–F9", "group": "F", "length_ang": 1.71, "bond_order": 0.56, "charge": -0.66, "hydrogen_bonds_accepted": 0, "angle_from_the_leaving_atom": 108}]}, {"point": "saddle 1", "what": "Between the two ends of its descents, Al6–O5 breaks.", "unstable_mode_per_cm": "101i", "that_mode_mostly_changes": ["O5–Al6"], "free_energy_at_25_C_kJ_per_mol": {"ωB97M-V": -36.8, "PBE0-D3(BJ)": -33.2, "r²SCAN-D4": -40.7, "LC-ωPBE-D3(BJ)": -28.1, "ωB97M-V in C-PCM": -59.7}, "energy_without_thermal_terms_by_ωB97M-V_kJ_per_mol": -126.7, "centre": "Al6", "centre's_charge": 1.55, "centre's_neighbours": [{"atoms": "Al6–O5", "group": "OH(Al), which leaves", "length_ang": 2.667, "bond_order": 0.12, "charge": -0.93, "hydrogen_bonds_accepted": 0}, {"atoms": "Al6–O7", "group": "OH", "length_ang": 1.748, "bond_order": 0.64, "charge": -1.0, "hydrogen_bonds_accepted": 0, "angle_from_the_leaving_atom": 75}, {"atoms": "Al6–O8", "group": "OH₂", "length_ang": 1.834, "bond_order": 0.43, "charge": -0.77, "hydrogen_bonds_accepted": 0, "angle_from_the_leaving_atom": 81}, {"atoms": "Al6–F9", "group": "F", "length_ang": 1.731, "bond_order": 0.52, "charge": -0.68, "hydrogen_bonds_accepted": 0, "angle_from_the_leaving_atom": 178}, {"atoms": "Al6–O10", "group": "OH", "length_ang": 1.764, "bond_order": 0.58, "charge": -0.95, "hydrogen_bonds_accepted": 1, "angle_from_the_leaving_atom": 77}]}, {"point": "the products' complex", "molecules": "AlH₅O₄ + AlH₃O₃F⁻ + 3 H₂O", "free_energy_at_25_C_kJ_per_mol": {"ωB97M-V": -53.8, "PBE0-D3(BJ)": -55.1, "r²SCAN-D4": -58.8, "LC-ωPBE-D3(BJ)": -47.6, "ωB97M-V in C-PCM": -74.0}, "energy_without_thermal_terms_by_ωB97M-V_kJ_per_mol": -139.8, "centre": "Al6", "centre's_charge": 1.57, "centre's_neighbours": [{"atoms": "Al6–O5", "group": "OH(Al), which leaves", "length_ang": 3.721, "bond_order": 0, "charge": -0.97, "hydrogen_bonds_accepted": 1}, {"atoms": "Al6–O7", "group": "OH", "length_ang": 1.758, "bond_order": 0.59, "charge": -0.95, "hydrogen_bonds_accepted": 1}, {"atoms": "Al6–O8", "group": "OH", "length_ang": 1.772, "bond_order": 0.55, "charge": -0.92, "hydrogen_bonds_accepted": 1}, {"atoms": "Al6–F9", "group": "F", "length_ang": 1.716, "bond_order": 0.55, "charge": -0.67, "hydrogen_bonds_accepted": 0}, {"atoms": "Al6–O10", "group": "OH", "length_ang": 1.763, "bond_order": 0.56, "charge": -0.93, "hydrogen_bonds_accepted": 2}]}], "barrier": {"at_25_C_kJ_per_mol": {"ωB97M-V": 31.0, "PBE0-D3(BJ)": 32.7, "r²SCAN-D4": 29.2, "LC-ωPBE-D3(BJ)": 31.2, "ωB97M-V in C-PCM": 29.1}, "range_over_the_methods_kJ_per_mol": 3.6, "that_range_as_percent_of_ωB97M-V's_barrier": 12, "by_ωB97M-V_it_runs": "from the reactants' complex to saddle 1", "its_parts_by_ωB97M-V_kJ_per_mol": {"energy_in_a_vacuum": 45.7, "the_continuum": -14.7, "zero_point_energy": -3.0, "thermal_enthalpy": -2.5, "minus_T_times_entropy": 5.6}, "the_same_rise_by_the_structures'_B3LYP-D4_kJ_per_mol": 36.0}, "rates": [{"celsius": 25, "barrier_by_ωB97M-V_kJ_per_mol": 31.0, "log10_of_the_rate_per_second_with_1_mol_per_L_of_etchant": {"ωB97M-V": 7.4, "PBE0-D3(BJ)": 7.1, "r²SCAN-D4": 7.7, "LC-ωPBE-D3(BJ)": 7.3, "ωB97M-V in C-PCM": 7.7}}, {"celsius": 80, "barrier_by_ωB97M-V_kJ_per_mol": 31.8, "log10_of_the_rate_per_second_with_1_mol_per_L_of_etchant": {"ωB97M-V": 8.2, "PBE0-D3(BJ)": 7.9, "r²SCAN-D4": 8.4, "LC-ωPBE-D3(BJ)": 8.1, "ωB97M-V in C-PCM": 8.4}}], "net_reaction": {"about": "That bond's reaction with the neutral reagent, between separate molecules in the continuum with no explicit water, each at 1 mol/L but for water, which is pure. The form of [OH][Al]([OH])(<-[OH2])[O][Al]([OH])(<-[OH2])[F] that is used has OH(Al) and OH(Al)(Al) in place of the named form's O(Al)(Al) and OH₂(Al), since none was found that is clearly lower by ωB97M-V. Against eight measured equilibria, ωB97M-V's net reactions are 28 kJ/mol (109%) too favourable for the four in which HF replaces a borate's OH, and 6 (47%) off on average for the rest.", "smiles": "O + [OH][Al]([OH])(<-[OH2])[O][Al]([OH])(<-[OH2])[F] >> [OH][Al]([OH])(<-[OH2])[F] + [OH][Al]([OH])([OH])<-[OH2]", "free_energy_at_25_C_kJ_per_mol": {"ωB97M-V": 36.9, "PBE0-D3(BJ)": 44.3, "r²SCAN-D4": 43.5, "LC-ωPBE-D3(BJ)": 41.5, "CCSD(T)": 36.4, "ωB97M-V in C-PCM": 47.3}, "energy_without_thermal_terms_by_ωB97M-V_kJ_per_mol": 63.3}, "starts_in_the_search": 12829, "series": ["M(OH)F(H₂O)–OM(OH)₂(H₂O), in which what changes is the element M", "Al(OH)F(H₂O)–OAl(OH)₂(H₂O) with each etchant"], "structures_ang": {"the separate cluster": ["O 0.188 0.718 1.629", "Al 0.192 -1.062 1.179", "O -1.092 -1.933 1.940", "O 1.684 -1.847 1.555", "O -0.029 -0.816 -0.615", "Al -0.517 0.610 -1.654", "O 0.521 0.800 -3.027", "O -0.513 1.889 -0.435", "F -2.091 0.299 -2.218", "H -0.220 1.012 2.460", "H -2.003 -1.649 1.789", "H 2.509 -1.476 1.215", "H 0.140 -1.624 -1.130", "H 1.460 0.973 -2.879", "H -0.104 1.355 0.838", "H -0.126 2.751 -0.647"], "the reactants' complex": ["O 3.118 -1.334 0.795", "Al 1.483 -1.349 0.180", "O 0.365 -1.422 1.555", "O 1.217 -2.572 -1.045", "O 1.046 0.231 -0.613", "Al -0.056 0.561 -1.998", "O -0.935 -0.944 -2.195", "O -1.133 1.886 -1.609", "F 0.908 0.929 -3.362", "O -2.558 1.189 0.652", "O -0.473 1.015 2.492", "O 1.387 2.276 1.006", "O -2.106 -1.540 0.243", "H 3.840 -1.395 0.155", "H 0.507 -2.108 2.221", "H 0.456 -2.359 -1.614", "H -2.524 0.210 0.532", "H -1.441 -1.094 -3.004", "H -0.773 2.784 -1.592", "H 0.731 1.907 1.661", "H -2.078 1.526 -0.144", "H -1.257 1.160 1.908", "H -0.162 0.111 2.231", "H 2.241 2.269 1.465", "H 1.243 1.035 -0.040", "H -1.287 -1.573 0.790", "H -1.759 -1.399 -0.671"], "saddle 1": ["O -0.131 -2.093 0.500", "Al -1.472 -1.222 -0.283", "O -2.904 -2.188 -0.593", "O -1.973 0.112 0.781", "O -0.615 -0.638 -1.708", "Al 1.958 0.063 -1.675", "O 1.866 -1.273 -2.799", "O 1.804 -0.490 0.067", "F 3.641 0.467 -1.705", "O 1.145 1.603 -1.955", "O -0.670 0.009 3.159", "O -0.497 2.381 0.092", "O 1.358 1.359 1.849", "H -0.234 -2.373 1.419", "H -2.831 -2.902 -1.240", "H -1.078 1.607 0.286", "H -2.920 0.295 0.856", "H 0.949 -1.583 -2.855", "H 1.079 -1.188 0.282", "H 1.701 0.235 0.774", "H 1.733 2.344 -2.153", "H -1.150 0.547 3.807", "H -1.219 0.046 2.331", "H -1.063 0.007 -2.271", "H 0.042 2.105 -0.694", "H 0.733 0.886 2.451", "H 0.746 1.886 1.276"], "the products' complex": ["O -0.642 -1.299 0.965", "Al -1.923 -0.334 0.056", "O -2.970 -1.605 -0.523", "O -2.600 0.803 1.212", "O -1.153 0.547 -1.246", "Al 2.139 1.091 0.402", "O 2.758 0.003 -0.832", "O 1.333 0.152 1.670", "F 3.411 1.998 1.112", "O 0.950 2.169 -0.328", "O 0.766 -1.122 -2.321", "O -0.953 3.005 1.513", "O 0.398 -3.148 -0.587", "H -0.261 -2.075 0.444", "H -3.741 -1.361 -1.052", "H -1.573 2.239 1.459", "H -2.984 0.451 2.027", "H 3.421 -0.650 -0.569", "H 0.161 -0.735 1.285", "H 1.115 0.611 2.493", "H 1.250 2.833 -0.964", "H 0.012 -0.549 -2.029", "H 1.539 -0.728 -1.843", "H -0.468 1.197 -0.972", "H -0.248 2.772 0.867", "H 0.531 -2.492 -1.327", "H -0.267 -3.774 -0.911"]}, "run_times": ["search by a learned potential (OrbMol-v2) plus a model of solvation (27 atoms): 728 s on 32 vCPUs (AMD EPYC).", "convergence of saddles, with the descents to their ends, by B3LYP-D4 in C-PCM water, in PySCF (27 atoms): 576 s on 8 vCPUs (AMD EPYC).", "relaxation of the lowest candidates by B3LYP-D4 in C-PCM water, in PySCF, 4 runs (16 to 27 atoms): 153 to 436 s each on 8 vCPUs (AMD EPYC).", "search by a learned potential (OrbMol-v2) plus a model of solvation, 7 runs (11 to 27 atoms): 55 to 1,162 s each on 16 vCPUs (AMD EPYC).", "vibrations by B3LYP-D4 in C-PCM water, in PySCF, 3 runs (27 atoms): 569 to 723 s each on 32 vCPUs (AMD EPYC).", "def2-TZVPD single points in PySCF, in four functionals in SMD water, and in ωB97M-V also in C-PCM and a vacuum, 3 runs (27 atoms): 788 to 846 s each on 8 vCPUs (AMD EPYC, Intel Xeon).", "vibrations by B3LYP-D4 in C-PCM water, in PySCF, 2 runs (16 atoms): 199 to 243 s each on 16 vCPUs (AMD EPYC).", "def2-TZVPD single points in PySCF, in four functionals in SMD water, and in ωB97M-V also in C-PCM and a vacuum, 6 runs (3 to 16 atoms): 18 to 351 s each on 4 vCPUs (AMD EPYC).", "relaxation of the lowest candidates by B3LYP-D4 in C-PCM water, in PySCF, 4 runs (3 to 11 atoms): 17 to 145 s each on 4 vCPUs (AMD EPYC).", "vibrations by B3LYP-D4 in C-PCM water, in PySCF, 4 runs (3 to 11 atoms): 7 to 184 s each on 4 vCPUs (AMD EPYC).", "search by a learned potential (OrbMol-v2) plus a model of solvation, 3 runs (3 to 10 atoms): 10 to 229 s each on 4 vCPUs (AMD EPYC)."]}